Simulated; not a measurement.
{"formula": "Cs3(NH3)4F3", "space_group": "I-43d", "property": "Seebeck coefficient against doping and temperature", "of": {"carriers": "holes"}, "method": {"name": "Boltzmann equation at a constant relaxation time, on r²SCAN's bands with spin–orbit coupling", "program": "The DFT code and BoltzTraP2 26.3.1", "known_error": "In our only tests with gaps over 1 eV in r²SCAN, on three oxides and TiCoSb, whose gaps reach 2.2 eV, it fell short of all 14 measured coefficients, typically by a third."}, "notes": ["BoltzTraP2 interpolated the bands from 26 k-points that symmetry leaves distinct, and misses further points near the edges by about 1 meV.", "Each mass is that of one parabolic band with as many holes and the same conductivity or Seebeck coefficient.", "While one sign of carrier conducts, the coefficient depends on how the relaxation time changes with energy, and not on its length. The second set of values has scattering in proportion to the density of states, which in doped crystals missed measurements by more, nearly always falling short, and sometimes had the wrong sign.", "Doping only moves the Fermi level in the static crystal's bands, which is crude at 10²¹ per cm³. Phonon drag and polarons are left out, and whether the crystal can be so doped or so heated isn't calculated.", "The remaining notes are on the crystal's structure and ground state.", "The gap in r²SCAN is typically 20 to 30% too narrow, by our tests."], "caution": "Some of these results are doubtful; see the notes after them.", "structure": {"cell": {"a": 10.267}, "sites": [["Cs", "12a", 0.375, 0, 0.25], ["N", "16c", 0.0968, 0.0968, 0.0968], ["H", "48e", 0.0195, 0.0591, 0.1471], ["F", "12b", 0.875, 0, 0.25]], "relaxed_in": "r²SCAN", "starting_structure": "a calculated one from the Materials Project"}, "values": {"net_doping_per_cm3": [1e+18, 1e+19, 1e+20, 1e+21], "seebeck_coefficient_microvolt_per_K": {"300 K": [755, 557, 359, 167], "600 K": [814, 616, 418, 219], "900 K": [838, 639, 440, 240]}, "seebeck_coefficient_with_scattering_by_density_of_states_microvolt_per_K": {"300 K": [701, 502, 306, 125], "600 K": [796, 598, 400, 207], "900 K": [831, 632, 434, 236]}, "conductivity_over_relaxation_time_1e18_per_ohm_m_s": {"300 K": [0.0034, 0.033, 0.33, 2.8], "600 K": [0.0019, 0.019, 0.19, 1.7], "900 K": [0.0013, 0.013, 0.13, 1.2]}, "fermi_level_below_the_valence_band_top_eV": {"300 K": [-0.17, -0.11, -0.05, 0.01], "600 K": [-0.41, -0.29, -0.17, -0.04], "900 K": [-0.65, -0.47, -0.3, -0.11]}, "conductivity_mass_in_electron_masses": {"300 K": [8.4, 8.4, 8.6, 10], "600 K": [15, 15, 15, 17], "900 K": [22, 22, 22, 24]}, "seebeck_mass_in_electron_masses": {"300 K": [7.6, 7.6, 7.6, 7.1], "600 K": [6.0, 6.0, 6.0, 5.7], "900 K": [4.8, 4.8, 4.8, 4.5]}, "highest_power_factor_over_relaxation_time_1e10_W_per_m_K2_s": {"300 K": 7.9, "600 K": 8.2, "900 K": 6.9}, "doping_at_that_power_factor_per_cm3": {"300 K": 8e+20, "600 K": 1e+21, "900 K": 1e+21}, "seebeck_coefficient_at_that_power_factor_microvolt_per_K": {"300 K": 188, "600 K": 219, "900 K": 240}, "gap_of_these_bands_eV": 5.7}, "ground_state": {"method": "r²SCAN", "program": "dft", "energy_above_hull_meV_per_atom": 0, "magnetic_order": "none"}, "notes_on_the_results": {"notes": ["The holes are so heavy that they may hop rather than move in bands, which the calculation assumes.", "The bands have a gap of 5.70 eV, against a gap of 5.71 eV without spin–orbit coupling.", "Within 0.3 eV of their top, the valence bands have maxima at Γ (one valley, shared by 3 bands), at Γ (one valley, 0.10 eV lower), at N (one valley, 0.23 eV lower), at a point near k = (0.67, 0.33, 0.33) (2 valleys, in one spin–orbit branch, 0.25 eV lower) and further off at other points. Here k is in the reciprocal axes of the conventional cell. Valleys with a barrier of under 15 meV between them count as one. Where the coupling parts the spins, a valley that is named for a point may lie beside it.", "The highest power factor is sought among the dopings of 10¹⁷ to 10²¹ per cm³ that give the coefficient the carriers' own sign, and leave the Fermi level within 0.5 eV of the gap. At 600 and 900 K it is still rising at one of those limits."]}, "run_times": {"this_property": ["r²SCAN+SOC single point with band energies, 3 runs (44 atoms, 3×3×3 k-mesh): from 18 s (bands at 10 k-points) to 39 s (bands at 8 k-points) on 16 vCPUs, summing to 87 s.", "BoltzTraP2, band interpolation and Boltzmann transport (44 atoms, 38 bands, 26 irreducible k-points): 7 s on 4 vCPUs (AMD EPYC).", "BoltzTraP2, band interpolation and search for valleys (44 atoms, 38 bands, 26 irreducible k-points): 3 s on 4 vCPUs (AMD EPYC).", "Together these used 24 vCPU-minutes."]}}